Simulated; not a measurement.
{"formula": "Mg2ZnS3", "space_group": "Cc", "property": "orbital make-up of the electronic states", "method": {"name": "r²SCAN, with Löwdin's projections of the states", "program": "our DFT code", "known_error": "In our tests on 61 crystals, our DFT code and VASP agreed within 0.05 eV on a centre and 1 point on a share nine times in ten, but another choice of orbitals often changes a share by 10 to 60% of itself, and typically moves a centre by 0.1 eV, or by 0.3 for an early metal's d and 0.7 for a metal's p."}, "notes": ["Our DFT code projects the states on free atoms' orbitals, made orthogonal by Löwdin's method, and our own script averages over energy, so counts and shares are approximate.", "A shell's centre is the mean energy of the middle 80% of its filled states, over all its element's atoms, and its marks are the means around their 10% and 90% points. Its count includes its share of the bonds, so a formally empty shell has one too.", "In our tests against measurement (in arXiv:1505.05245 and arXiv:2007.11150), r²SCAN put the d states of Zn and Cd 1.6 to 3.2 eV too high.", "Energies are from the valence-band top, and states are counted down to −17 eV. A shell may have gaps between its marks, so its centre is a mean and needn't be a level. Weight in a distant band can pull a mark far out, and the centre too.", "The shares of the highest filled and the lowest empty state are means over any states that are degenerate with them. Those within 0.3 eV can differ, since a flatter band nearby can outweigh that state.", "The remaining notes are on the crystal's structure and ground state.", "The gap in r²SCAN is typically 20 to 30% too narrow, by our tests."], "caution": "Some of these results are doubtful; see the notes after them.", "values": {"filled_shells": {"Zn 3d": {"electrons_per_atom": 10.0, "centre_eV": -5.46, "lower_mark_eV": -5.6, "upper_mark_eV": -4.8}, "S 3p": {"electrons_per_atom": 5.4, "centre_eV": -1.66, "lower_mark_eV": -3.6, "upper_mark_eV": -0.5}}, "shares_within_0.3_eV_of_the_valence_band_top_percent": {"S 3p": 93, "Zn 3d": 4, "the rest": 3}, "shares_within_0.3_eV_of_the_conduction_band_bottom_percent": {"S 3p": 5, "the rest": 95}, "shares_of_the_highest_filled_state_percent": {"S 3p": 94, "Zn 3d": 5, "the rest": 2}, "shares_of_the_lowest_empty_state_percent": {"S 3p": 1, "the rest": 99}}, "structure": {"cell": {"a": 6.821, "b": 11.833, "c": 6.811, "beta": 109.32}, "sites": [["Mg", "4a", 0, 0.0836, 0], ["Mg", "4a", 0.001, 0.2529, 0.5003], ["Zn", "4a", 0.0017, 0.4187, 0.0016], ["S", "4a", 0.3662, 0.4156, 0.1202], ["S", "4a", 0.3795, 0.2439, 0.6211], ["S", "4a", 0.3816, 0.0777, 0.1346]], "relaxed_in": "r²SCAN", "starting_structure": "a calculated one from the Alexandria database"}, "ground_state": {"method": "r²SCAN", "program": "our DFT code", "energy_above_hull_meV_per_atom": 31, "magnetic_order": "none"}, "notes_on_the_results": {"notes": ["The rest of the states lies in shells that aren't named, such as most elements' outer s, or in no orbital, as between the atoms. At the conduction-band bottom it is so large that the named shells are a poor description. Most metals' empty p shells aren't projected on, so their neighbours' counts and shares take in part of that weight."]}, "run_times": {"this_property": ["Our DFT code, r²SCAN single point with density of states (12 atoms, 100 k-points, 900-point k-mesh for the density of states): 39 s on 16 vCPUs (AMD EPYC)."]}}